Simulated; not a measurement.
{"formula": "BaPdAl2", "space_group": "Cmcm", "property": "orbital make-up of the electronic states", "method": {"name": "r²SCAN, with Löwdin's projections of the states", "program": "our DFT code", "known_error": "In our tests on 61 crystals, our DFT code and VASP agreed within 0.05 eV on a centre and 1 point on a share nine times in ten, but another choice of orbitals often changes a share by 10 to 60% of itself, and typically moves a centre by 0.1 eV, or by 0.3 for an early metal's d and 0.7 for a metal's p."}, "notes": ["Our DFT code projects the states on free atoms' orbitals, made orthogonal by Löwdin's method, and our own script averages over energy, so counts and shares are approximate.", "A shell's centre is the mean energy of the middle 80% of its filled states, over all its element's atoms, and its marks are the means around their 10% and 90% points. Its count includes its share of the bonds, so a formally empty shell has one too.", "Energies are from the Fermi level, and states are counted down to −12 eV, or −17 for Ba 5p and Al 3p. A shell may have gaps between its marks, so its centre is a mean and needn't be a level. Weight in a distant band can pull a mark far out, and the centre too.", "Densities of states are of both spins, and are converged to about 5%, except beside narrow peaks and in dips. Those at the Fermi level are averaged over about 0.1 eV, so beside a steep edge they take in its tail.", "The rest of the states lies in shells that aren't named, such as most elements' outer s, or in no orbital, as between the atoms. Most metals' empty p shells aren't projected on, so their neighbours' counts and shares take in part of that weight.", "The empty d shell of Ba is projected on for the shares, and not for the counts.", "The d shell of Ba is wide enough to take in part of the neighbours' states, so its weight at the Fermi level can be too high.", "These states are calculated without spin–orbit coupling, which would split Ba 5p."], "values": {"filled_shells": {"Ba 5p": {"electrons_per_atom": 6.0, "centre_eV": -13.9, "lower_mark_eV": -14.3, "upper_mark_eV": -13.5}, "Pd 4d": {"electrons_per_atom": 9.4, "centre_eV": -3.74, "lower_mark_eV": -5.1, "upper_mark_eV": -2.5}, "Al 3p": {"electrons_per_atom": 2.5, "centre_eV": -2.53, "lower_mark_eV": -6.5, "upper_mark_eV": -0.4}}, "states_at_the_fermi_level_per_eV_per_atom": 0.5, "mean_states_per_eV_per_atom_in_ranges_from_the_fermi_level": {"−1.5 to 0 eV": 0.54, "−0.3 to 0 eV": 0.54, "0 to 0.3 eV": 0.47, "0 to 1.5 eV": 0.41}, "shares_at_the_fermi_level_percent": {"Al 3p": 48, "Ba 5d": 31, "Pd 4d": 8, "the rest": 12}, "states_at_the_fermi_level_per_eV_per_atom_of_its_element": {"Ba 5d": 0.63, "Pd 4d": 0.17, "Al 3p": 0.49}}, "structure": {"cell": {"a": 4.312, "b": 12.3, "c": 7.442}, "sites": [["Ba", "4c", 0, 0.0392, 0.25], ["Pd", "4c", 0, 0.7763, 0.25], ["Al", "8f", 0, 0.3079, 0.0638]], "relaxed_in": "r²SCAN", "starting_structure": "a calculated one from the Alexandria database"}, "ground_state": {"method": "r²SCAN", "program": "our DFT code", "energy_above_hull_meV_per_atom": 0, "magnetic_order": "none"}, "notes_on_the_results": {"notes": ["Within 1.5 eV of the Fermi level the density of states, per eV and atom and averaged over about 0.1 eV, is highest (0.66) at −0.85 eV. It stays above half of that from −1.93 to +1.08 eV, which reaches beyond those 1.5 eV. Within 1.5 eV of the Fermi level it is lowest (0.33) at +1.10 eV."]}, "run_times": {"this_property": ["Our DFT code, r²SCAN single point with density of states, 2 runs (8 atoms, 405 k-points, 2,304-point k-mesh for the density of states): 21 s each on 16 vCPUs (AMD EPYC).", "Of these, the runs added for the analysis of the shells (methods run: r²SCAN) used 5.6 vCPU-minutes.", "Of these, the runs added for the analysis of the Fermi level (methods run: r²SCAN) used 5.6 vCPU-minutes.", "A calculation may also rest on runs that weren't added for it."]}}